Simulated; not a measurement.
{"film": "amorphous In–Ga oxide (In:Ga = 1:1)", "defect": "one added H", "series": "Added H atoms in amorphous In–Ga oxide (In:Ga = 1:1), from site to site", "method": "Plane-wave PAW DFT in our DFT code, at the one k-point (¼, ¼, ¼) and at the film's own fixed lattice. r²SCAN found the structures, with the middle of a smooth cutoff at 330 eV in the searches and then at 540 eV. HSE06, DD-PBE0 and HISS are single points at those structures, at 510 eV. DD-PBE0 has 1/ε∞ = 0.275 of exact exchange, by the film's calculated ε∞, and HISS is a double range-separated hybrid. An even number of electrons was relaxed without spin, and then tested for a lower magnetic state in r²SCAN, but in the hybrids only at saddles with a narrow gap. \"HSE06, relaxed\" is no single point, but has each structure converged again in HSE06. At each charge DFT relaxed starting structures about the site, and for a full shell that stayed there a learned potential proposed more. The lowest form at the site was taken, which needn't be the lowest in the cell. Where hops were searched, it then settled, step by step, into any lower minimum that it reaches with its electrons kept, either over less than 0.2 eV or, if that minimum is no hop away, by a way no higher than its lowest hop. Values are for the settled form unless they say otherwise. H was searched throughout one sphere, of radius 3.5 Å about an O, so its forms lie at different places. At +1 it's a hydroxyl. At −1 it was searched as H⁻ on metal, and separately as a hydroxyl beside two electrons that metals trap within 4.2 Å of the H, and a level takes the lower of those in each method unless it says otherwise. That second search mostly began by drawing two metals together as the O between them made way. It had no learned potential, hops or settling, so how fast its form arises is unknown, and charge 0 wasn't started from it. A formation energy has the Fermi level at the conduction edge, counts O from ½O₂ and H from ½H₂ at rest, and has Kumagai and Oba's correction for a charge's images. A level (q/q′) is the Fermi level at which those charges tie. Levels are counted from the same method's conduction edge in the perfect cell, with its atoms at rest, so a negative one is in the gap and a positive one in the band. That edge is at Γ, from a 2×2×2 mesh. Electrons that spread over more than a quarter of the atoms are the band's, and give no value. Atoms' shares and charges, lengths and harmonic wavenumbers are r²SCAN's. A free energy adds the ideal gas and three modes for each atom that comes or goes, and no other change in the film's vibrations or edges. To see whether the glass itself had relaxed, each full shell's form was undone, with any missing O put back in the best of up to 25 holes. A form one hop away wasn't, and may include such a gain. It's the end of one of the lowest few hops, and others may end lower. In, Ga and Zn count as bonded to O within 2.65, 2.35 and 2.5 Å, and to H within 2.45, 2.2 and 2.25. A bond to O is broken or made if it passes that by 0.15 Å on both sides. Coordinates are in Å from the O, the vacant site, the H or the middle of two H.", "film's_making": "The film is modelled by 8 cubic, periodic and stoichiometric cells of 180 atoms, with no surface and no hydrogen of their own. A learned potential cooled each from a melt, at 10 K/ps from 1,900 to 700 K, at no pressure. r²SCAN relaxed the cells to zero pressure, though a cube keeps a shear stress of about 1 GPa, and aged them: it put a vacancy (neutral, and +2) or a proton at each O, or a hydride beside each metal atom, relaxed, undid that and relaxed again, and kept any form that was over 0.04 eV lower with no O–O or metal–metal bond. A wider search can still find lower ones. A sputtered or ALD film isn't made so, and its structure may differ.", "known_errors": "At 34 sites r²SCAN's search was repeated with twice the effort and another seed. Of their 60 forms, 49 kept their energy within 0.05 eV. Seven came out lower, by up to 0.4 eV (about 30% of r²SCAN's gap), and four higher, by up to 0.75. Forms in five compositions were relaxed again in cells eight times as large, in r²SCAN at the lower cutoff and with no new search. Some bare vacancies then gave their electrons to the band, and fell by 0.4 to 1.5 eV (30% of r²SCAN's gap or more), so the small cell can hold forms that a film wouldn't. They were all three neutral ones whose filled level lay within 0.3 eV of the conduction edge, three of 13 from there to 0.7, and seven of nine at +1 within 0.6, but none of 13 deeper forms. With electrons kept at the defect, 39 levels moved by 0.05 eV (root mean square; 4% of that gap), and 81 formation energies by 0.06, but 20 others, in which more than five atoms move over 0.5 Å, by 0.18 (15%). At the same structures, 16 r²SCAN levels differed in VASP by 0.04 eV, and 40 formation energies by 0.07 (root mean squares; 3 and 5% of the gap). From each method's conduction edge, 29 levels lay on average 0.57 eV higher in r²SCAN than in the RPA with G₀W₀'s edge, and 0.40 higher in HSE06 (19 and 14% of G₀W₀'s gap). DD-PBE0's and HISS's differed from the RPA's by 2 and 5% of it (root mean squares), though their gaps are 17% wider. Those tests were made before the hydroxyl was searched at −1. With about twice the starts its energy stayed within 0.05 eV at 17 of 24 sites, fell at six, by up to 0.3 eV (about 25% of r²SCAN's gap), and rose at one, by 0.4. A site then also starts from the whole cell's other minima, which lowered about one in eight, by a median of 0.3 eV and up to 1.2. Others may be missed by as much. In cells eight times as large, 20 forms with two electrons trapped beside one H were relaxed again too. Five of the nine whose filled level lay over r²SCAN's conduction edge or within 0.3 eV of it gave them to the band, but none of 11 deeper ones. With their electrons kept, their levels moved by 0.05 eV (root mean square; 3% of r²SCAN's gap). With the hydroxyl, 13 r²SCAN levels differed in VASP by 0.02 eV (2% of the gap), and 11 lay on average 0.57 eV over the RPA's, HSE06's 0.36 over, DD-PBE0's 0.04 under and HISS's 0.06 over (19, 12, 1 and 2% of G₀W₀'s gap). The correction for images puts its whole charge at the H, which by a model of two point charges lowers its level by about 0.02 eV.", "lab_check": "We found no measured thermodynamic level or formation energy of this defect in an amorphous film, so those and their trends with composition are unchecked. r²SCAN and HSE06 make H a shallow donor in crystalline ZnO, In₂O₃ and β-Ga₂O₃, as H or muonium is observed to be, while DD-PBE0 and HISS put its (+1/−1) level 0.3 eV under β-Ga₂O₃'s conduction edge. In dense amorphous InGaZnO₄ each method makes the lowest H⁺ stabler than the lowest H⁻ up to the conduction edge, in all eight cells, and in HSE06 no neutral atom was stable at any of 58 sites, as measured carriers and muons imply. A hydroxyl beside two trapped electrons, which was searched after that check, is stabler than the cell's lowest H⁺ at the edge in one of them in DD-PBE0 and HISS, and in none in r²SCAN or HSE06. With no bar set, H⁻'s filled level there (at the 50 or so sites where it stood out from the valence band) was on average 27% shallower in HSE06 than a measured state that grows with H but may be OH's, and 3 to 6% deeper in HISS and DD-PBE0. Five of hydrogen's harmonic wavenumbers in crystalline ZnO and In₂O₃ were 5.3% from measured ones in r²SCAN (root mean square, with the stretches' anharmonicity taken out), which just misses our bar of 5%. HSE06's gap of amorphous InGaZnO₄ is 21% under measured ones, and DD-PBE0's and HISS's are 8 to 9% over.", "cell": {"atoms": "In36 Ga36 O108", "side_Å": 13.21, "film's_density_g/cm³": 6.02}, "site": "cell 5, site 135, an O that was chosen at random, apart from its cell's others", "cell's_gap_eV": {"r²SCAN": 1.53, "HSE06": 2.55, "DD-PBE0": 3.49, "HISS": 3.51, "HSE06, relaxed": 2.64}, "calculated_static_permittivity_in_the_correction": 12.9, "charges": [{"charge": "+1", "starting_structures": "58, of which 15 went to another place or bonding", "hydrogen_is": "a hydroxyl", "hydrogen": [{"nearest_O_Å": 1.019, "next_O_Å": 1.59, "between_those_O_Å": 2.59, "nearest_O's_metals": "In at 2.22 Å (5 O), In at 2.23 Å (5 O), In at 2.23 Å (6 O)", "Bader_charge_e": 0.62}], "from_the_chosen_site_Å": 2.83, "film's_change": {"furthest_move": "O by 0.58 Å", "move_over_0.5_Å": "1 O"}, "atoms_within_3.5_Å_xyz": "H 0.00 0.00 0.00; O 0.26 0.97 -0.19; O -0.59 -1.48 -0.01; Ga 0.10 -1.69 -1.72; In 2.46 0.62 -0.36; O 2.24 -0.99 0.88; In -1.51 1.61 -1.38; In -0.18 2.03 1.72; O 1.69 -0.69 -1.98; O -0.88 -0.42 -2.68; In -2.72 -1.14 -0.05; Ga 1.39 -0.99 2.52; O -1.93 2.30 0.63; O 1.34 0.93 2.61; O -0.43 -1.33 2.79; Ga -0.72 -2.86 1.55", "H's_wavenumbers_cm⁻¹": [2672, 1228, 1189], "formation_energy_eV": {"r²SCAN": -0.76, "HSE06": -0.63, "DD-PBE0": -0.24, "HISS": -0.29, "HSE06, relaxed": -0.58}, "of_which_the_images'_correction_in_r²SCAN_eV": 0.12}, {"charge": "0", "searched_without": "any start from the hydroxyl beside trapped electrons, which with one electron may be a form too, and the lowest", "starting_structures": "2, of which 1 trapped their charge elsewhere in the film and 1 gave electrons to the conduction band", "no_form": "r²SCAN found none here, and the hybrids weren't tried."}, {"charge": "−1", "searched_as": "H⁻ on metal", "starting_structures": "45, of which 13 went to another place or bonding and 12 gave electrons to the conduction band", "hydrogen_is": "H on metal", "hydrogen": [{"nearest_O_Å": 2.597, "its_metals": "Ga at 1.55 Å (3 O), In at 2.29 Å (5 O)", "Bader_charge_e": -0.4}], "from_the_chosen_site_Å": 4.26, "film's_change": {"furthest_move": "O by 0.89 Å", "move_over_0.5_Å": "2 O", "bonds_broken": "2 Ga–O", "bonds_made": "2 In–O and 1 Ga–O"}, "atoms_within_3.5_Å_xyz": "H 0.00 0.00 0.00; Ga -0.54 0.34 1.41; In 1.07 1.40 -1.46; O 1.38 -0.50 -2.14; O -0.21 2.59 -0.39; O -2.63 0.04 -0.29; O 0.74 -0.56 2.51; O -1.94 -0.42 2.34; O 2.50 1.77 0.27; O -0.26 1.94 2.37; Ga -2.39 1.07 -1.79; O -1.79 -1.05 -2.48; O -0.87 1.44 -2.77; In 1.59 -2.39 1.58; Ga -0.04 -1.13 -3.09; O 1.33 -3.05 -0.33; Ga -2.77 -1.78 -0.79; O -1.56 -3.01 -0.26", "H's_wavenumbers_cm⁻¹": [1910, 748, 686], "formation_energy_eV": {"r²SCAN": 1.03, "HSE06": 0.85, "DD-PBE0": 0.42, "HISS": 0.34, "HSE06, relaxed": 0.82}, "of_which_the_images'_correction_in_r²SCAN_eV": 0.1, "to_add_for_a_free_energy_eV": {"for its H, against 0.05 bar of H₂": {"100 °C": 0.32}}}, {"charge": "−1", "searched_as": "a hydroxyl beside two trapped electrons", "starting_structures": "100, of which 48 gave electrons to the conduction band, 16 went to another place or bonding and 3 trapped their charge elsewhere in the film", "hydrogen_is": "a hydroxyl", "hydrogen": [{"nearest_O_Å": 1.02, "next_O_Å": 1.54, "between_those_O_Å": 2.52, "nearest_O's_metals": "In at 2.14 Å (5 O), In at 2.19 Å (5 O), In at 2.34 Å (5 O)", "Bader_charge_e": 0.62}], "trapped_electrons": {"of_the_highest_filled_level": "In with 5 O has 15% (and gains 0.50 e), In with 4 O has 13% (and gains 0.43 e)", "closest_of_those_metals": "In–In at 2.77 Å, against 3.30 in the perfect film"}, "from_the_chosen_site_Å": 3.09, "film's_change": {"furthest_move": "O by 2.66 Å", "move_over_0.5_Å": "10 O and 1 In", "bonds_broken": "5 In–O and 3 Ga–O", "bonds_made": "4 In–O and 6 Ga–O"}, "atoms_within_3.5_Å_xyz": "H 0.00 0.00 0.00; O 0.20 0.99 -0.15; O -0.45 -1.44 -0.29; Ga 0.11 -1.35 -2.07; In 2.33 0.78 -0.62; O 2.33 -0.72 0.81; In -1.73 1.57 -1.33; In -0.22 2.19 1.58; In -2.59 -0.90 -0.41; O 1.70 -0.46 -2.25; O -0.39 -1.18 2.58; Ga 1.42 -0.79 2.41; Ga -0.68 -2.72 1.26; O -0.97 -0.03 -2.93; O 1.27 1.11 2.62; O -2.03 2.55 0.57", "H's_wavenumbers_cm⁻¹": [2631, 1255, 1135], "trapped_electrons'_Kohn–Sham_level_eV": {"r²SCAN": -0.27, "HSE06": -0.78, "DD-PBE0": -1.59, "HISS": -1.24, "HSE06, relaxed": -0.92}, "formation_energy_eV": {"r²SCAN": 0.41, "HSE06": 0.2, "DD-PBE0": -0.15, "HISS": 0.11, "HSE06, relaxed": 0.16}, "of_which_the_images'_correction_in_r²SCAN_eV": -0.02, "relaxed_at_+1,_in_r²SCAN_at_the_lower_cutoff": {"over_the_form_given_at_+1_eV": 0.37, "film's_furthest_atom_from_its_first_place_Å": 3.26}}], "level_(+1/−1)_from_the_conduction_edge_eV": {"r²SCAN": 0.59, "HSE06": 0.41, "DD-PBE0": 0.04, "HISS": 0.2, "HSE06, relaxed": 0.37}, "that_level_with_each_form_at_−1_eV": {"searched as H⁻ on metal": {"r²SCAN": 0.89, "HSE06": 0.74, "DD-PBE0": 0.33, "HISS": 0.32, "HSE06, relaxed": 0.7}, "searched as a hydroxyl beside two trapped electrons": {"r²SCAN": 0.59, "HSE06": 0.41, "DD-PBE0": 0.04, "HISS": 0.2, "HSE06, relaxed": 0.37}}, "stable_charge_at_the_conduction_edge,_before_any_hop": {"r²SCAN": "+1", "HSE06": "+1", "DD-PBE0": "+1", "HISS": "+1", "HSE06, relaxed": "+1"}, "those_methods_agree_on_it": true, "repeats": [{"method": "r²SCAN in VASP 6.6.1, with its usual PAW potentials (In_d, Ga_d, Zn, O and H), at 600 eV and at the same k-point and structures. Where a filled level lies within 0.5 eV of the conduction edge, the lower of a singlet and a triplet is taken. A charged cell's PBEsol start warns of BRMIX, as it begins from neutral atoms. The gases, the alignment, the gap and the edge are VASP's own, the last two from a run at Γ alone.", "cell's_gap_eV": 1.49, "formation_energy_by_charge,_with_the_first_form_at_−1_eV": {"+1": -0.74, "−1": 1.06}, "level_(+1/−1)_with_the_first_form_at_−1,_from_the_conduction_edge_eV": 0.9}], "notes": ["In the first form at −1, it settled outside the places or the bonding that were searched, and the values are for where it went.", "In the second form at −1, in r²SCAN, the highest filled level lies over the conduction edge or within 0.3 eV of it, so in a larger cell the band may take its electrons.", "In the second form at −1, the film doesn't go back once the defect is undone, but in r²SCAN stays 0.57 eV over where it began."], "note_on_the_runs": "A run of rough relaxations has up to four, with the time of all and the steps of the longest.", "run_times": ["rough r²SCAN relaxations of a search, in our DFT code, 33 runs (180 to 181 atoms): 52 to 674 s each on 8 vCPUs (AMD EPYC, Intel Xeon).", "relaxations with a learned potential, and not DFT, 2 runs (181 atoms): 4 to 8 s each on one shared H100.", "r²SCAN relaxation and single point, in our DFT code, 5 runs (180 to 181 atoms): 183 to 322 s each on 8 vCPUs (AMD EPYC).", "single points in HSE06, DD-PBE0, HISS, with the search for lower states, in our DFT code, 3 runs (180 to 181 atoms): 39 to 44 s each on one H200.", "HSE06 relaxation and single point, in our DFT code, 3 runs (180 to 181 atoms): 21 to 33 s each on one H200.", "r²SCAN force constants by finite differences, in our DFT code, 3 runs (181 atoms): 199 to 466 s each on 8 vCPUs (AMD EPYC).", "the molecule H₂ in each method, in our DFT code (2 atoms): 149 s on 8 vCPUs (AMD EPYC).", "rough r²SCAN relaxations of a search, in our DFT code, 27 runs (180 to 181 atoms): 160 to 4,047 s each on 4 vCPUs (AMD EPYC, Intel Xeon).", "single points in HSE06, DD-PBE0, HISS, with the search for lower states, in our DFT code (181 atoms): 968 s on 16 vCPUs (AMD EPYC).", "HSE06 relaxation and single point, in our DFT code (181 atoms): 640 s on 16 vCPUs (AMD EPYC).", "single points in r²SCAN, HSE06, DD-PBE0, HISS, with the search for lower states, in our DFT code (180 atoms): 144 s on one H200.", "single points in HSE06, with the search for lower states, in our DFT code (180 atoms): 40 s on one H200."]}